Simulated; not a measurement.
{"formula": "Y3AgZn8", "space_group": "R3m", "property": "relaxed structure and formation energy", "method": {"name": "r²SCAN", "program": "dft", "known_error": "On alloys and other crystals with few anions or none in our tests, it missed measured formation enthalpies by 0.05 eV per atom and volumes by 1.5% on average. Its competing phases and elements may have used any of our builds. Put on one zero, their energies agreed within 0.13 meV per atom in nine of ten, but about one magnetic run in fifty ended in another state."}, "notes": ["A learned potential took the relaxation's first steps, and DFT finished it. No distortion of lower symmetry was looked for, except any that an order of spins or orbitals brings, so the crystal may be unstable against one.", "The hull is built from a list of measured and predicted phases of these elements, in the same method. Most of those were relaxed by a learned potential and then loosely by DFT, which in a few left the potential's cell as it was.", "In our tests the cohesive energies of 22 transition metals missed by 0.4 eV per atom on average, and a compound carries its elements' errors in proportion.", "The states at the Fermi level are averaged over about 0.1 eV.", "A label such as Y1 counts that element's sites, in the structure's order.", "The formation energy is relative to hcp Y (ferromagnetic in r²SCAN, unlike the real metal; the moments lower that metal by about 40 meV per Y atom), fcc Ag and hcp Zn.", "Our list of phases has no other structure of this formula, so none was compared."], "structure": {"cell": {"a": 5.317, "c": 26.419}, "sites": [["Y", "3a", 0, 0, 0], ["Y", "3a", 0, 0, 0.1267], ["Y", "3a", 0, 0, 0.5103], ["Ag", "3a", 0, 0, 0.6297], ["Zn", "3a", 0, 0, 0.3152], ["Zn", "3a", 0, 0, 0.8173], ["Zn", "9b", 0.1659, 0.8341, 0.399], ["Zn", "9b", 0.1662, 0.8338, 0.9]], "relaxed_in": "r²SCAN", "before_relaxation": {"source": "a calculated one from the Alexandria database", "space_group": "R3m", "cell": {"a": 5.386, "c": 26.542}, "sites": [["Y", "3a", 0, 0, 0], ["Y", "3a", 0, 0, 0.1261], ["Y", "3a", 0, 0, 0.5102], ["Ag", "3a", 0, 0, 0.6307], ["Zn", "3a", 0, 0, 0.3155], ["Zn", "3a", 0, 0, 0.8162], ["Zn", "9b", 0.1661, 0.8339, 0.3989], ["Zn", "9b", 0.166, 0.834, 0.8994]]}}, "values": {"formation_energy_eV_per_atom": -0.322, "energy_above_hull_meV_per_atom": 74, "cohesive_energy_eV_per_atom": 2.57, "band_gap_eV": 0.0, "states_at_fermi_level_per_eV_per_atom": 0.44, "unenhanced_sommerfeld_coefficient_mJ_per_K2_per_mol_of_atoms": 1.03, "density_g_per_cm3": 6.91, "volume_Å3_per_atom": 17.97, "magnetic_order": "none", "dimensions_of_bonding": 3, "is_polar": true, "nearest_neighbours_Å": {"Zn–Zn": 2.65, "Y–Zn": 3.05, "Ag–Zn": 3.11}, "neighbours": {"Y1": "12 Zn (3 at 3.05, 3 at 3.11 and 6 at 3.17 Å), 3 Ag at 3.22 Å and 1 Y at 3.35 Å", "Y2": "12 Zn (6 at 3.11, 3 at 3.13 and 3 at 3.21 Å) and 4 Y (3 at 3.34 and 1 at 3.35 Å)", "Y3": "12 Zn (6 at 3.05, 3 at 3.15 and 3 at 3.31 Å), 1 Ag at 3.15 Å and 3 Y at 3.34 Å", "Ag": "12 Zn (3 at 3.11, 3 at 3.12 and 6 at 3.14 Å) and 4 Y (1 at 3.15 and 3 at 3.22 Å)", "Zn1": "6 Zn (3 at 2.65 and 3 at 2.69 Å), 3 Y at 3.11 Å and 3 Ag at 3.11 Å [icosahedron]", "Zn2": "6 Zn (3 at 2.67 and 3 at 2.72 Å) and 6 Y (3 at 3.13 and 3 at 3.15 Å) [icosahedron]", "Zn3": "6 Zn at 2.65 to 2.72 Å, 5 Y (2 at 3.11, 2 at 3.17 and 1 at 3.31 Å) and 1 Ag at 3.12 Å [icosahedron]", "Zn4": "6 Zn (3 at 2.65 and 3 at 2.67 Å), 4 Y (3 at 3.05 and 1 at 3.21 Å) and 2 Ag at 3.14 Å [icosahedron]"}, "lowest_mixture_of_other_formulas": [{"formula": "YZn3", "space_group": "Pnma", "share_of_atoms": 0.75, "formation_energy_eV_per_atom": -0.407, "structure_is_from": "the Materials Project"}, {"formula": "Y2Ag4Zn3", "space_group": "Fmmm", "share_of_atoms": 0.188, "formation_energy_eV_per_atom": -0.333, "structure_is_from": "Alexandria"}, {"formula": "YZn2", "space_group": "Imma", "share_of_atoms": 0.062, "formation_energy_eV_per_atom": -0.453, "structure_is_by_analogy": true}], "energy_above_that_mixture_meV_per_atom": 74}, "notes_on_the_results": {"notes": ["No lower state came from starting with parallel or opposed spins."]}, "run_times": {"relaxation_and_ground_state": ["The learned potential PET-MAD, first guess at the structure, which DFT may not use (12 atoms): 14 s on 4 vCPUs (AMD EPYC).", "r²SCAN single point, 8 runs (12 atoms): from 11 s (196 k-points, light settings) to 25 s (196 k-points, spin-polarised, light settings) on 4 vCPUs (AMD EPYC), summing to 2.7 min.", "r²SCAN single point, 4 runs (24 atoms, spin-polarised, light settings): from 17 s (98 k-points) to 51 s (100 k-points) on 16 vCPUs, summing to 2.3 min.", "r²SCAN relaxation (12 atoms, 196 k-points, 6 steps): 12 s on 16 vCPUs (AMD EPYC).", "r²SCAN single point with band energies (12 atoms, 242 k-points, bands at 150 k-points): 16 s on 16 vCPUs (AMD EPYC).", "Together these used 56 vCPU-minutes."]}}